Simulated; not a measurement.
{"formula": "Eu5Sn2As6", "space_group": "Pbam", "property": "magnetic ground state among collinear orders", "method": {"name": "r²SCAN+rVV10", "program": "dft", "known_error": "On compounds whose moments are Eu's in our tests, it told rightly whether a magnet has a net moment or is an antiferromagnet in 40 of 65, gave a net moment to 25 of the 51 antiferromagnets, and gave moments to all 6 that have no magnetic order. Its competing phases and elements may have used any of our builds. Put on one zero, their energies agreed within 0.13 meV per atom in nine of ten, but about one magnetic run in fifty ended in another state."}, "notes": ["The moments are spins alone, and a site's is that within a sphere whose radius is about 0.4 of its atom's shortest bond.", "A label such as Eu1 counts that element's sites, in the structure's order.", "The values with spin–orbit coupling rest on a further run, with no atom moved and the spins started along c. All the others leave it out.", "The polarisation is averaged over about 0.1 eV.", "r²SCAN can make the volume of a compound of divalent Eu 5% too small."], "caution": "Some of these results are doubtful; see the notes after them.", "values": {"magnetic_order": "ferromagnetic", "kind_of_order_is_decided_in_this_method": true, "net_moment_μB_per_formula_unit": 34.85, "magnetisation_T": 1.16, "site_moments_μB": {"Eu1": 6.81, "Eu2": 6.78, "Eu3": 6.85, "As2": -0.06, "As3": -0.06}, "spin_polarisation_at_fermi_level_percent": 68, "with_spin_orbit": {"sizes_of_spin_moments_μB": {"Eu": 6.78}, "net_spin_moment_μB_per_formula_unit": 34.68}, "without_it_on_the_same_k_points": {"sizes_of_spin_moments_μB": {"Eu": 6.81}, "net_spin_moment_μB_per_formula_unit": 34.82}, "list_of_orders": [{"order": "parallel spins", "energy_meV_per_magnetic_atom": 0}, {"order": "spins opposed in none of the Eu3–Eu3 pairs at 3.64 Å, none of the Eu1–Eu2 pairs at 3.69 Å, none of the Eu2–Eu3 pairs at 3.84 Å, all at 4.04 Å and none of the Eu1–Eu1 pairs at 4.20 Å", "energy_meV_per_magnetic_atom": 5.7}, {"order": "spins opposed in all of the Eu3–Eu3 pairs at 3.64 Å, none of the Eu1–Eu2 pairs at 3.69 Å, none of the Eu2–Eu3 pairs at 3.84 Å, half at 4.04 Å and none of the Eu1–Eu1 pairs at 4.20 Å", "energy_meV_per_magnetic_atom": 7.3}]}, "structure": {"cell": {"a": 12.089, "b": 13.735, "c": 4.205}, "sites": [["Eu", "2a", 0, 0, 0], ["Eu", "4g", 0.1253, 0.2448, 0], ["Eu", "4g", 0.1305, 0.566, 0], ["Sn", "4h", 0.2094, 0.8927, 0.5], ["As", "4g", 0.125, 0.7982, 0], ["As", "4h", 0.0733, 0.3963, 0.5], ["As", "4h", 0.1689, 0.0824, 0.5]], "relaxed_in": "r²SCAN+rVV10", "starting_structure": "a measured one from the Crystallography Open Database"}, "measured": ["The measured magnetic order is antiferromagnetic, with canted moments, by magnetometry, on a single crystal, at low temperature (Day et al., arXiv:2407.06185, 2024).", "A real order can be non-collinear, or repeat over a longer distance than any of the few arrangements that are calculated."], "ground_state": {"method": "r²SCAN+rVV10", "program": "dft", "energy_above_hull_meV_per_atom": 0}, "notes_on_the_results": {"notes": ["By their coarse meshes of k-points, the list's energies can be several meV off.", "This is the lowest state found from 18 collinear starts. The list's distances and energies, per Eu, are from rougher runs with fewer k-points, on the structure relaxed from parallel spins. With the full k-points, and relaxed only where that promised a gain, the best other state lies 5.6 meV per Eu higher. The list leaves out further states, from +7.9 up.", "r²SCAN puts europium's filled 4f states too high, which often closes a gap, and then makes its magnetic order and spin polarisation unreliable. In that functional the crystal's electrons nearly fill whole bands, so the real one may well be a semiconductor.", "Spin–orbit coupling takes the ground state's density of states at the Fermi level from 0.22 to 0.50 per eV per atom.", "r²SCAN+rVV10 can choose the wrong magnetic order in a metal."]}}